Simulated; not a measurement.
{"formula": "AgSb(SO4)2", "space_group": "R-3", "property": "Seebeck coefficient against doping and temperature", "of": {"carriers": "holes"}, "method": {"name": "Boltzmann equation at a constant relaxation time, on HSE06's bands with spin–orbit coupling, as our own script fitted them to its levels and r²SCAN's", "program": "The DFT code and BoltzTraP2 26.3.1", "known_error": "In our only tests with gaps over 1 eV in r²SCAN, on three oxides and TiCoSb, whose gaps reach 2.2 eV, it fell short of all 14 measured coefficients, typically by a third."}, "notes": ["BoltzTraP2 interpolated the bands from 182 k-points that symmetry leaves distinct, and misses further points near the edges by about 1 meV.", "Each mass is that of one parabolic band with as many holes and the same conductivity or Seebeck coefficient.", "The values without an axis are for grains of all orientations side by side.", "While one sign of carrier conducts, the coefficient depends on how the relaxation time changes with energy, and not on its length. The second set of values has scattering in proportion to the density of states, which in doped crystals missed measurements by more, nearly always falling short, and sometimes had the wrong sign.", "Doping only moves the Fermi level in the static crystal's bands, which is crude at 10²¹ per cm³. Phonon drag and polarons are left out, and whether the crystal can be so doped or so heated isn't calculated.", "The remaining notes are on the crystal's structure and ground state.", "r²SCAN puts Cu's and Ag's filled d levels too high, so such a compound's gap is typically 0.8 to 1.5 eV too narrow, and can close."], "caution": "Some of these results are doubtful; see the notes after them.", "values": {"net_doping_per_cm3": [1e+18, 1e+19, 1e+20, 1e+21], "seebeck_coefficient_microvolt_per_K": {"300 K": [801, 603, 404, 204], "600 K": [823, 625, 426, 223], "900 K": [826, 628, 428, 225]}, "seebeck_coefficient_with_scattering_by_density_of_states_microvolt_per_K": {"300 K": [799, 601, 404, 214], "600 K": [838, 640, 441, 240], "900 K": [840, 641, 442, 239]}, "seebeck_coefficient_by_axis_microvolt_per_K": {"a": {"300 K": [801, 603, 404, 204], "600 K": [822, 624, 425, 222], "900 K": [825, 627, 428, 224]}, "c": {"300 K": [800, 602, 403, 205], "600 K": [827, 629, 430, 228], "900 K": [830, 632, 433, 230]}}, "conductivity_over_relaxation_time_1e18_per_ohm_m_s": {"300 K": [0.006, 0.06, 0.6, 5.8], "600 K": [0.0046, 0.046, 0.46, 4.4], "900 K": [0.0037, 0.037, 0.37, 3.5]}, "conductivity_over_relaxation_time_by_axis_1e18_per_ohm_m_s": {"a": {"300 K": [0.0075, 0.075, 0.75, 7.2], "600 K": [0.0058, 0.058, 0.58, 5.5], "900 K": [0.0046, 0.046, 0.45, 4.3]}, "c": {"300 K": [0.003, 0.03, 0.3, 2.8], "600 K": [0.0023, 0.023, 0.23, 2.2], "900 K": [0.0019, 0.019, 0.19, 1.8]}}, "fermi_level_below_the_valence_band_top_eV": {"300 K": [-0.19, -0.13, -0.07, 0.0], "600 K": [-0.42, -0.3, -0.18, -0.05], "900 K": [-0.65, -0.47, -0.3, -0.11]}, "conductivity_mass_in_electron_masses": {"300 K": [4.7, 4.7, 4.7, 4.9], "600 K": [6.1, 6.1, 6.1, 6.4], "900 K": [7.7, 7.7, 7.7, 8.1]}, "seebeck_mass_in_electron_masses": {"300 K": [11, 11, 11, 10], "600 K": [6.4, 6.4, 6.4, 5.8], "900 K": [4.4, 4.4, 4.3, 4.0]}, "highest_power_factor_over_relaxation_time_1e10_W_per_m_K2_s": {"300 K": 24, "600 K": 22, "900 K": 18}, "doping_at_that_power_factor_per_cm3": {"300 K": 1e+21, "600 K": 1e+21, "900 K": 1e+21}, "seebeck_coefficient_at_that_power_factor_microvolt_per_K": {"300 K": 204, "600 K": 223, "900 K": 225}, "gap_of_these_bands_eV": 4.66}, "structure": {"cell": {"a": 4.975, "c": 21.549}, "sites": [["Ag", "3a", 0, 0, 0], ["Sb", "3b", 0, 0, 0.5], ["S", "6c", 0, 0, 0.2548], ["O", "6c", 0, 0, 0.3219], ["O", "18f", 0.017, 0.2899, 0.7699]], "relaxed_in": "r²SCAN", "starting_structure": "a calculated one from the Alexandria database"}, "ground_state": {"method": "r²SCAN", "program": "dft", "energy_above_hull_meV_per_atom": 52, "magnetic_order": "none"}, "notes_on_the_results": {"notes": ["The bands are r²SCAN's, corrected by a fit to HSE06's own levels at 46 k-points. Near the edges the fit misses a point that is left out of it by about 6 meV, on average.", "The bands have a gap of 4.66 eV, against a gap of 3.67 eV in r²SCAN with spin–orbit coupling.", "Within 0.3 eV of their top, the valence bands have maxima at a point near k = (0.06, 0.26, 0.8) (6 valleys). Here k is in the reciprocal axes of the conventional cell. Valleys with a barrier of under 15 meV between them count as one.", "The highest power factor is sought among the dopings of 10¹⁷ to 10²¹ per cm³ that give the coefficient the carriers' own sign, and leave the Fermi level within 0.5 eV of the gap. At 300, 600 and 900 K it is still rising at one of those limits."]}, "run_times": {"this_property": ["r²SCAN+SOC single point with band energies, 6 runs (12 atoms, 81 k-points): from 7 s (bands at 5 k-points) to 31 s (bands at 103 k-points) on 16 vCPUs (Intel Xeon), summing to 1.8 min.", "Gaussian-process model of a hybrid's correction to the bands, 3 runs: 1 s each on 4 vCPUs (AMD EPYC), summing to 3 s.", "HSE06+SOC single point with band energies, 2 runs (12 atoms, 25 k-points, light settings): 2.0 min (bands at 18 k-points) and 2.3 min (bands at 23 k-points) on 16 vCPUs (Intel Xeon).", "BoltzTraP2, band interpolation and Boltzmann transport (12 atoms, 8 bands, 182 irreducible k-points): 5 s on 4 vCPUs (AMD EPYC).", "BoltzTraP2, band interpolation and search for valleys (12 atoms, 8 bands, 182 irreducible k-points): 2 s on 4 vCPUs (AMD EPYC).", "Together these used 99 vCPU-minutes."]}}